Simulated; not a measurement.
{"formula": "RbBO2", "space_group": "R-3c", "property": "Seebeck coefficient against doping and temperature", "of": {"carriers": "electrons"}, "method": {"name": "Boltzmann equation at a constant relaxation time, on HSE06's bands with spin–orbit coupling, as our own script fitted them to its levels and r²SCAN's", "program": "The DFT code and BoltzTraP2 26.3.1", "known_error": "In our only tests with gaps over 1 eV in r²SCAN, on three oxides and TiCoSb, whose gaps reach 2.2 eV, it fell short of all 14 measured coefficients, typically by a third."}, "notes": ["BoltzTraP2 interpolated the bands from 55 k-points that symmetry leaves distinct, and misses further points near the edges by about 2 meV.", "Each mass is that of one parabolic band with as many electrons and the same conductivity or Seebeck coefficient.", "The values without an axis are for grains of all orientations side by side.", "While one sign of carrier conducts, the coefficient depends on how the relaxation time changes with energy, and not on its length. The second set of values has scattering in proportion to the density of states, which in doped crystals missed measurements by more, nearly always falling short, and sometimes had the wrong sign.", "The highest power factor is sought among the dopings of 10¹⁷ to 10²¹ per cm³ that give the coefficient the carriers' own sign, and leave the Fermi level within 0.5 eV of the gap.", "Doping only moves the Fermi level in the static crystal's bands, which is crude at 10²¹ per cm³. Phonon drag and polarons are left out, and whether the crystal can be so doped or so heated isn't calculated.", "The remaining notes are on the crystal's structure and ground state.", "The gap in r²SCAN is typically 20 to 30% too narrow, by our tests."], "caution": "Some of these results are doubtful; see the notes after them.", "values": {"net_doping_per_cm3": [1e+18, 1e+19, 1e+20, 1e+21], "seebeck_coefficient_microvolt_per_K": {"300 K": [-413, -221, -73, null], "600 K": [-503, -307, -130, null], "900 K": [-556, -359, -173, null]}, "seebeck_coefficient_with_scattering_by_density_of_states_microvolt_per_K": {"300 K": [-364, -178, -48, null], "600 K": [-454, -260, -94, null], "900 K": [-506, -310, -130, null]}, "seebeck_coefficient_by_axis_microvolt_per_K": {"a": {"300 K": [-412, -221, -72, null], "600 K": [-502, -306, -129, null], "900 K": [-554, -357, -171, null]}, "c": {"300 K": [-414, -222, -74, null], "600 K": [-504, -308, -132, null], "900 K": [-559, -362, -177, null]}}, "conductivity_over_relaxation_time_1e18_per_ohm_m_s": {"300 K": [0.053, 0.53, 5.1, null], "600 K": [0.052, 0.52, 5.1, null], "900 K": [0.051, 0.51, 5.0, null]}, "conductivity_over_relaxation_time_by_axis_1e18_per_ohm_m_s": {"a": {"300 K": [0.045, 0.45, 4.3, null], "600 K": [0.044, 0.44, 4.3, null], "900 K": [0.043, 0.43, 4.1, null]}, "c": {"300 K": [0.069, 0.69, 6.7, null], "600 K": [0.068, 0.68, 6.7, null], "900 K": [0.067, 0.67, 6.6, null]}}, "fermi_level_above_the_conduction_band_bottom_eV": {"300 K": [-0.06, 0.01, 0.14, null], "600 K": [-0.17, -0.05, 0.12, null], "900 K": [-0.31, -0.12, 0.1, null]}, "conductivity_mass_in_electron_masses": {"300 K": [0.53, 0.53, 0.55, null], "600 K": [0.54, 0.54, 0.56, null], "900 K": [0.56, 0.56, 0.57, null]}, "seebeck_mass_in_electron_masses": {"300 K": [0.53, 0.53, 0.54, null], "600 K": [0.54, 0.54, 0.54, null], "900 K": [0.54, 0.54, 0.55, null]}, "highest_power_factor_over_relaxation_time_1e10_W_per_m_K2_s": {"300 K": 3.1, "600 K": 8.6, "900 K": 15}, "doping_at_that_power_factor_per_cm3": {"300 K": 4e+19, "600 K": 9e+19, "900 K": 2e+20}, "seebeck_coefficient_at_that_power_factor_microvolt_per_K": {"300 K": -129, "600 K": -136, "900 K": -136}, "gap_of_these_bands_eV": 5.72}, "structure": {"cell": {"a": 13.178, "c": 7.719}, "sites": [["Rb", "18e", 0.4388, 0, 0.25], ["B", "18e", 0.1097, 0, 0.25], ["O", "18e", 0.2096, 0, 0.25], ["O", "18e", 0.8952, 0, 0.25]], "relaxed_in": "r²SCAN", "starting_structure": "a measured one from the Crystallography Open Database"}, "ground_state": {"method": "r²SCAN", "program": "dft", "energy_above_hull_meV_per_atom": 0, "magnetic_order": "none"}, "notes_on_the_results": {"notes": ["The bands are r²SCAN's, corrected by a fit to HSE06's own levels at 36 k-points. Near the edges the fit misses a point that is left out of it by about 4 meV, on average.", "The bands have a gap of 5.72 eV, against a gap of 4.56 eV in r²SCAN with spin–orbit coupling.", "Within 0.3 eV of their bottom, the conduction bands have minima at Γ (one valley).", "A null Seebeck coefficient at one doping is where the Fermi level would lie over 0.5 eV beyond the gap, which wasn't calculated."]}, "run_times": {"this_property": ["r²SCAN+SOC single point with band energies, 4 runs (24 atoms, 3×3×3 k-mesh): from 10 s (bands at 6 k-points) to 29 s (bands at 46 k-points) on 16 vCPUs, summing to 73 s.", "Gaussian-process model of a hybrid's correction to the bands, 3 runs: 1 s each on 4 vCPUs (Intel Xeon), summing to 3 s.", "HSE06+SOC single point with band energies, 5 runs (24 atoms, 3×3×3 k-mesh, bands at 6 k-points, light settings): 88 s to 3.0 min each on 32 vCPUs, summing to 11 min.", "BoltzTraP2, band interpolation and Boltzmann transport (24 atoms, 13 bands, 55 irreducible k-points): 4 s on 4 vCPUs (Intel Xeon).", "BoltzTraP2, band interpolation and search for valleys (24 atoms, 13 bands, 55 irreducible k-points): 2 s on 4 vCPUs (Intel Xeon).", "Together these used 6.2 vCPU-hours."]}}